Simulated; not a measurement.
{"formula": "K2CeCdS4", "space_group": "P2/m", "property": "spin–orbit splittings at the band edges", "method": {"name": "r²SCAN with spin–orbit coupling", "program": "dft", "known_error": "In our tests on 11 semiconductors with no atom heavier than tellurium, r²SCAN's split-off energies were typically 5% under the measured ones (in Carrier and Wei, arXiv:cond-mat/0403409), while its gaps are usually too narrow, and its spin splittings have had only one test against measurement (Sakano et al., arXiv:1205.3005)."}, "notes": ["The bands, and so the gap, were made self-consistent with spin–orbit coupling, with no atom moved.", "The crystal has an inversion, which with time reversal keeps every level twofold, so no band's spins are split.", "Coordinates of k are in the reciprocal axes of the conventional cell.", "The remaining notes are on the crystal's structure and ground state.", "r²SCAN leaves the 4f electron of trivalent Ce at the Fermi level, which can make an insulator a metal. A partly filled 4f shell has several states in r²SCAN, and a calculation can end in one that is up to 0.1 eV per atom above the lowest."], "caution": "The crystal's structure or ground state is in some doubt; see the notes after the results.", "values": {"r²SCAN_gap_without_the_coupling_eV": 1.03, "r²SCAN_gap_with_the_coupling_eV": 0.89, "valence_top_at": "zone-boundary point k = (0.5, 0, 0)", "conduction_bottom_at": "zone-boundary point k = (0.5, 0.5, 0)", "valence_spin_splitting_meV": 0, "valence_spin_splitting_coefficient_α_eV_Å": 0, "conduction_spin_splitting_meV": 0, "conduction_spin_splitting_coefficient_α_eV_Å": 0}, "structure": {"cell": {"a": 6.848, "b": 4.078, "c": 7.679, "beta": 108.71}, "sites": [["K", "1a", 0, 0, 0], ["K", "1e", 0.5, 0.5, 0], ["Ce", "1f", 0, 0.5, 0.5], ["Cd", "1g", 0.5, 0, 0.5], ["S", "2m", 0.2274, 0, 0.7097], ["S", "2n", 0.264, 0.5, 0.3006]], "relaxed_in": "r²SCAN+rVV10", "starting_structure": "a calculated one from the Alexandria database"}, "ground_state": {"method": "r²SCAN+rVV10", "program": "dft", "energy_above_hull_meV_per_atom": 26, "magnetic_order": "none"}, "notes_on_the_results": {"notes": ["Without the coupling, neither edge is a threefold level that lies clear of the other bands, so no split-off energy is given.", "The remaining notes are on the crystal's structure and ground state.", "At its size, the gap in r²SCAN+rVV10 is typically 20 to 40% too narrow, by our tests, and can be under half the real one.", "Its Ce comes out tetravalent, with no moment, which is doubtful in a compound without N, O, F or Cl: in our tests Ce was trivalent in all 30 such compounds that had a gap and a measured structure, though most of their formulas ask for that. So the real crystal, if it exists, may have moments on Ce, and then a narrower gap or none, whatever the method's usual error."]}, "run_times": {"this_property": ["r²SCAN single point, 2 runs (8 atoms): 14 s (50 k-points) and 19 s (200 k-points) on 4 vCPUs (Intel Xeon).", "r²SCAN single point with band energies, 2 runs (8 atoms, 50 k-points): 13 s (bands at 33 k-points) and 22 s (bands at 103 k-points) on 4 vCPUs (Intel Xeon).", "r²SCAN+SOC single point with band energies (8 atoms, 50 k-points, with a search for the band edges over many further k-points): 10 s on 16 vCPUs (Intel Xeon).", "Together these used 7.2 vCPU-minutes."]}}